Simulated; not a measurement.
{"material": "Si₀.₆₅₆₂₅Ge₀.₃₄₃₇₅/Si on Ge(001)", "family": "junctions of silicon, germanium and tin", "design": {"substrate": "Ge", "face": "001", "first": "Si0.65625Ge0.34375", "second": "Si"}, "junction": "Si₀.₆₅₆₂₅Ge₀.₃₄₃₇₅/Si on Ge(001)", "substrate": "Ge", "face": "001", "method": "VASP. Each layer is strained to the substrate's lattice and relaxed in r²SCAN+rVV10. Its band edges are HSE06's, plus the shift that spin–orbit coupling gives the valence edge in r²SCAN. A superlattice of the two, relaxed in r²SCAN, lines them up. An alloy's conduction edge is the centre of its lowest unfolded valley. Its valence edge comes from the centre of its cell's three top levels, split again by the standard three-band formula, with its parents' calculated splitting under this strain and the cell's own strength of spin–orbit coupling.", "check_against_measurements": {"summary": "Against 19 measured junctions on (001), the barrier for holes missed by 0.10 eV on average, which passed narrowly. Most were measured by only one laboratory each, 17 have pure silicon as one side, and only three differ in tin, by up to 10%. The four barriers for electrons all join silicon to alloys with at most 35% germanium, so those in germanium-rich or tin alloys are unchecked, as are junctions of germanium with its tin alloys, the (110) face and the gaps.", "properties": {"barrier for holes": {"bar": "met", "least_change_taken_as_resolved": "0.2 eV"}, "barrier for electrons": {"bar": "missed, with only four measured junctions against the six needed, though those were 0.05 eV off on average", "least_change_taken_as_resolved": "0.2 eV"}}}, "limits": "The atoms are at rest and the interfaces abrupt. Each layer is taken as coherent and uniform, whether or not it could be grown so. This method's gaps are mostly too small, by up to about 0.3 eV in cubic III–V compounds, 0.5 in cubic II–VI ones and 0.9 in ZnO, so it can close a narrow gap that is really open. Against the centre of the top levels in cells of 256 atoms, in r²SCAN without spin–orbit coupling, an alloy's valence edge was mostly within 0.04 eV, but up to 0.12 too low in alloys of very unlike anions, whose highest, partly localised level lay up to 0.18 above it. The small cell also mixes the valleys, so the conduction edge can lie 0.3 eV above the cell's lowest level, and is then uncertain by about 0.1.", "definition": "A barrier is the step in energy that a carrier meets in passing from the first layer into the second, as the mean of the superlattice's two interfaces. For electrons it is the second layer's conduction edge less the first's, and for holes the first layer's valence edge less the second's.", "barriers_eV": {"HSE06": {"electrons": -0.287, "holes": 0.157}, "HSE06 with spin–orbit coupling": {"electrons": -0.287, "holes": 0.166}}, "alignment_as_calculated": "of type II, with electrons in the second layer and holes in the first, whose edges lie 0.30 eV apart, though its smaller barrier is near enough to zero for the method's error to change the type", "first_layer": {"material": "Si0.65625Ge0.34375", "cell": "one special quasirandom structure of 32 atoms", "unstrained_a_by_Vegards_law_A": 5.507, "mean_strain_in_plane_percent": 2.6, "strain_along_growth_axis_percent": -2.19, "mean_tensile_stress_in_plane_GPa": 4.3, "mean_bond_lengths_A": {"Ge–Ge": 2.462, "Si–Ge": 2.419, "Si–Si": 2.385}, "band_gap_eV": {"HSE06": 0.6, "HSE06 with spin–orbit coupling": 0.589}, "HSE06_valleys_above_conduction_edge_eV": {"Δ": [0.45, 0.45, 0.0], "X": [0.54, 0.53, 0.17], "L": [0.7, 0.68, 0.68, 0.7], "Γ": [1.81]}, "splitting_of_top_two_valence_bands_from_its_parents_under_this_strain_eV": 0.298, "small_cells_own_highest_level_above_the_valence_edge_eV": 0.001, "structure_before_relaxing": {"cell_A": [[7.99, 0.0, 0.0], [0.0, 7.99, 0.0], [0.0, 0.0, 10.752]], "symbols": ["Si", "Si", "Si", "Ge", "Si", "Si", "Si", "Si", "Ge", "Ge", "Ge", "Si", "Ge", "Si", "Si", "Si", "Si", "Ge", "Ge", "Si", "Si", "Si", "Si", "Ge", "Ge", "Si", "Ge", "Si", "Si", "Si", "Ge", "Si"], "positions_A": [[0.0, 0.0, 0.672], [1.998, 0.0, 2.016], [1.998, 1.998, 3.36], [0.0, 1.998, 4.704], [0.0, 0.0, 6.048], [1.998, 0.0, 7.392], [1.998, 1.998, 8.736], [0.0, 1.998, 10.08], [0.0, 3.995, 0.672], [1.998, 3.995, 2.016], [1.998, 5.993, 3.36], [0.0, 5.993, 4.704], [0.0, 3.995, 6.048], [1.998, 3.995, 7.392], [1.998, 5.993, 8.736], [0.0, 5.993, 10.08], [3.995, 0.0, 0.672], [5.993, 0.0, 2.016], [5.993, 1.998, 3.36], [3.995, 1.998, 4.704], [3.995, 0.0, 6.048], [5.993, 0.0, 7.392], [5.993, 1.998, 8.736], [3.995, 1.998, 10.08], [3.995, 3.995, 0.672], [5.993, 3.995, 2.016], [5.993, 5.993, 3.36], [3.995, 5.993, 4.704], [3.995, 3.995, 6.048], [5.993, 3.995, 7.392], [5.993, 5.993, 8.736], [3.995, 5.993, 10.08]]}, "structure_after_relaxing": {"cell_A": [[7.99, 0.0, 0.0], [0.0, 7.99, 0.0], [0.0, 0.0, 10.772]], "symbols": ["Si", "Si", "Si", "Ge", "Si", "Si", "Si", "Si", "Ge", "Ge", "Ge", "Si", "Ge", "Si", "Si", "Si", "Si", "Ge", "Ge", "Si", "Si", "Si", "Si", "Ge", "Ge", "Si", "Ge", "Si", "Si", "Si", "Ge", "Si"], "positions_A": [[0.034, 0.007, 0.64], [2.003, 0.021, 1.999], [2.027, 1.961, 3.371], [0.03, 1.967, 4.721], [0.003, -0.022, 6.089], [1.997, -0.007, 7.405], [1.976, 1.99, 8.721], [0.001, 1.971, 10.055], [-0.019, 3.988, 0.641], [1.997, 3.973, 2.049], [1.998, 6.032, 3.402], [0.0, 6.022, 4.751], [0.011, 4.018, 6.093], [2.022, 4.002, 7.439], [2.004, 6.001, 8.749], [0.029, 6.018, 10.084], [3.963, -0.021, 0.656], [5.989, -0.009, 1.969], [5.962, 2.012, 3.368], [3.966, 1.992, 4.743], [3.991, 0.006, 6.075], [5.993, 0.022, 7.379], [6.015, 1.982, 8.719], [3.995, 1.967, 10.06], [4.014, 4.019, 0.658], [5.993, 4.003, 2.02], [5.992, 5.977, 3.4], [3.995, 5.996, 4.772], [3.983, 3.988, 6.078], [5.968, 3.974, 7.412], [5.985, 6.009, 8.749], [3.965, 6.024, 10.09]]}}, "second_layer": {"material": "Si", "cell": "four atoms", "unstrained_a_by_Vegards_law_A": 5.432, "mean_strain_in_plane_percent": 4.01, "strain_along_growth_axis_percent": -3.08, "mean_tensile_stress_in_plane_GPa": 6.6, "mean_bond_lengths_A": {"Si–Si": 2.392}, "band_gap_eV": {"HSE06": 0.469, "HSE06 with spin–orbit coupling": 0.469}, "HSE06_valleys_above_conduction_edge_eV": {"Δ": [0.65, 0.65, -0.0], "X": [0.78, 0.78, 0.22], "L": [1.11, 1.11, 1.11, 1.11], "Γ": [2.34]}, "r2SCAN_splitting_of_top_two_valence_bands_eV": 0.465, "structure_before_relaxing": {"cell_A": [[3.995, 0.0, 0.0], [0.0, 3.995, 0.0], [0.0, 0.0, 5.235]], "symbols": ["Si", "Si", "Si", "Si"], "positions_A": [[0.0, 0.0, 0.654], [1.998, 0.0, 1.963], [1.998, 1.998, 3.272], [0.0, 1.998, 4.58]]}, "structure_after_relaxing": {"cell_A": [[3.995, 0.0, 0.0], [0.0, 3.995, 0.0], [0.0, 0.0, 5.265]], "symbols": ["Si", "Si", "Si", "Si"], "positions_A": [[-0.0, 0.0, 0.658], [1.998, -0.0, 1.974], [1.998, 1.998, 3.29], [0.0, 1.998, 4.607]]}}, "superlattice_before_relaxing": {"cell_A": [[7.99, 0.0, 0.0], [0.0, 7.99, 0.0], [0.0, 0.0, 31.953]], "symbols": ["Si", "Si", "Si", "Ge", "Si", "Si", "Si", "Si", "Ge", "Ge", "Ge", "Si", "Ge", "Si", "Si", "Si", "Si", "Ge", "Ge", "Si", "Si", "Si", "Si", "Ge", "Ge", "Si", "Ge", "Si", "Si", "Si", "Ge", "Si", "Si", "Si", "Si", "Ge", "Ge", "Ge", "Ge", "Si", "Si", "Ge", "Ge", "Si", "Ge", "Si", "Ge", "Si", "Si", "Si", "Si", "Si", "Si", "Si", "Si", "Si", "Si", "Si", "Si", "Si", "Si", "Si", "Si", "Si", "Si", "Si", "Si", "Si", "Si", "Si", "Si", "Si", "Si", "Si", "Si", "Si", "Si", "Si", "Si", "Si", "Si", "Si", "Si", "Si", "Si", "Si", "Si", "Si", "Si", "Si", "Si", "Si", "Si", "Si", "Si", "Si"], "positions_A": [[0.034, 0.007, 0.64], [2.003, 0.021, 1.999], [2.027, 1.961, 3.371], [0.03, 1.967, 4.721], [0.003, 7.968, 6.089], [1.997, 7.983, 7.405], [1.976, 1.99, 8.721], [0.001, 1.971, 10.055], [7.971, 3.988, 0.641], [1.997, 3.973, 2.049], [1.998, 6.032, 3.402], [0.0, 6.022, 4.751], [0.011, 4.018, 6.093], [2.022, 4.002, 7.439], [2.004, 6.001, 8.749], [0.029, 6.018, 10.084], [3.963, 7.969, 0.656], [5.989, 7.981, 1.969], [5.962, 2.012, 3.368], [3.966, 1.992, 4.743], [3.991, 0.006, 6.075], [5.993, 0.022, 7.379], [6.015, 1.982, 8.719], [3.995, 1.967, 10.06], [4.014, 4.019, 0.658], [5.993, 4.003, 2.02], [5.992, 5.977, 3.4], [3.995, 5.996, 4.772], [3.983, 3.988, 6.078], [5.968, 3.974, 7.412], [5.985, 6.009, 8.749], [3.965, 6.024, 10.09], [0.034, 0.007, 11.413], [2.003, 0.021, 12.772], [2.027, 1.961, 14.143], [0.03, 1.967, 15.493], [7.971, 3.988, 11.414], [1.997, 3.973, 12.822], [1.998, 6.032, 14.174], [0.0, 6.022, 15.523], [3.963, 7.969, 11.429], [5.989, 7.981, 12.741], [5.962, 2.012, 14.141], [3.966, 1.992, 15.515], [4.014, 4.019, 11.431], [5.993, 4.003, 12.793], [5.992, 5.977, 14.173], [3.995, 5.996, 15.544], [7.99, 7.99, 16.817], [1.998, 7.99, 18.133], [1.998, 1.998, 19.449], [7.99, 1.998, 20.765], [7.99, 7.99, 22.081], [1.998, 7.99, 23.398], [1.998, 1.998, 24.714], [7.99, 1.998, 26.03], [7.99, 7.99, 27.346], [1.998, 7.99, 28.662], [1.998, 1.998, 29.978], [7.99, 1.998, 31.295], [7.99, 3.995, 16.817], [1.998, 3.995, 18.133], [1.998, 5.993, 19.449], [7.99, 5.993, 20.765], [7.99, 3.995, 22.081], [1.998, 3.995, 23.398], [1.998, 5.993, 24.714], [7.99, 5.993, 26.03], [7.99, 3.995, 27.346], [1.998, 3.995, 28.662], [1.998, 5.993, 29.978], [7.99, 5.993, 31.295], [3.995, 7.99, 16.817], [5.993, 7.99, 18.133], [5.993, 1.998, 19.449], [3.995, 1.998, 20.765], [3.995, 7.99, 22.081], [5.993, 7.99, 23.398], [5.993, 1.998, 24.714], [3.995, 1.998, 26.03], [3.995, 7.99, 27.346], [5.993, 7.99, 28.662], [5.993, 1.998, 29.978], [3.995, 1.998, 31.295], [3.995, 3.995, 16.817], [5.993, 3.995, 18.133], [5.993, 5.993, 19.449], [3.995, 5.993, 20.765], [3.995, 3.995, 22.081], [5.993, 3.995, 23.398], [5.993, 5.993, 24.714], [3.995, 5.993, 26.03], [3.995, 3.995, 27.346], [5.993, 3.995, 28.662], [5.993, 5.993, 29.978], [3.995, 5.993, 31.295]]}, "superlattice_after_relaxing": {"cell_A": [[7.99, 0.0, 0.0], [0.0, 7.99, 0.0], [0.0, 0.0, 31.953]], "symbols": ["Si", "Si", "Si", "Ge", "Si", "Si", "Si", "Si", "Ge", "Ge", "Ge", "Si", "Ge", "Si", "Si", "Si", "Si", "Ge", "Ge", "Si", "Si", "Si", "Si", "Ge", "Ge", "Si", "Ge", "Si", "Si", "Si", "Ge", "Si", "Si", "Si", "Si", "Ge", "Ge", "Ge", "Ge", "Si", "Si", "Ge", "Ge", "Si", "Ge", "Si", "Ge", "Si", "Si", "Si", "Si", "Si", "Si", "Si", "Si", "Si", "Si", "Si", "Si", "Si", "Si", "Si", "Si", "Si", "Si", "Si", "Si", "Si", "Si", "Si", "Si", "Si", "Si", "Si", "Si", "Si", "Si", "Si", "Si", "Si", "Si", "Si", "Si", "Si", "Si", "Si", "Si", "Si", "Si", "Si", "Si", "Si", "Si", "Si", "Si", "Si"], "positions_A": [[0.031, 0.005, 0.664], [2.011, 0.022, 2.001], [2.031, 1.962, 3.374], [0.033, 1.967, 4.725], [0.003, 7.968, 6.091], [1.997, 7.983, 7.408], [1.976, 1.99, 8.72], [0.001, 1.971, 10.05], [7.968, 3.992, 0.665], [2.005, 3.975, 2.053], [2.007, 6.033, 3.405], [0.001, 6.023, 4.748], [0.013, 4.02, 6.093], [2.023, 4.002, 7.442], [2.004, 6.001, 8.75], [0.03, 6.018, 10.08], [3.966, 7.991, 0.64], [5.981, 7.988, 1.978], [5.959, 2.013, 3.382], [3.964, 1.993, 4.753], [3.991, 0.007, 6.081], [5.993, 0.022, 7.38], [6.015, 1.982, 8.717], [3.995, 1.965, 10.06], [4.02, 4.0, 0.652], [5.987, 4.0, 2.033], [5.985, 5.98, 3.405], [3.995, 5.997, 4.783], [3.983, 3.988, 6.085], [5.969, 3.974, 7.413], [5.985, 6.01, 8.748], [3.964, 6.025, 10.089], [0.033, 0.007, 11.404], [1.995, 0.022, 12.771], [2.021, 1.961, 14.144], [0.024, 1.989, 15.504], [7.972, 3.987, 11.406], [1.995, 3.97, 12.816], [1.99, 6.027, 14.168], [0.001, 5.996, 15.536], [3.962, 7.968, 11.433], [5.996, 7.979, 12.74], [5.967, 2.014, 14.132], [3.97, 1.989, 15.499], [4.013, 4.019, 11.428], [5.995, 4.002, 12.784], [6.0, 5.972, 14.168], [3.994, 5.997, 15.52], [7.987, 7.968, 16.856], [2.002, 7.985, 18.15], [1.998, 1.996, 19.459], [7.989, 1.998, 20.77], [7.989, 7.99, 22.084], [1.997, 7.991, 23.399], [1.997, 2.0, 24.712], [7.99, 2.0, 26.024], [7.992, 7.991, 27.329], [1.996, 7.992, 28.644], [1.997, 1.996, 29.962], [7.991, 1.972, 31.275], [7.999, 4.013, 16.844], [2.002, 3.998, 18.152], [2.003, 5.992, 19.467], [7.988, 5.991, 20.769], [7.99, 3.995, 22.084], [1.997, 3.995, 23.397], [1.997, 5.991, 24.71], [7.99, 5.991, 26.023], [7.988, 3.996, 27.341], [1.996, 3.996, 28.652], [1.994, 5.996, 29.959], [7.996, 6.021, 31.283], [3.997, 7.991, 16.827], [5.986, 7.991, 18.152], [5.991, 2.0, 19.458], [3.995, 1.998, 20.773], [3.996, 7.991, 22.088], [5.993, 7.991, 23.4], [5.993, 1.999, 24.712], [3.996, 2.0, 26.025], [3.994, 7.99, 27.332], [5.994, 7.99, 28.637], [5.995, 1.984, 29.962], [3.996, 1.975, 31.267], [3.984, 3.991, 16.816], [5.987, 3.993, 18.134], [5.986, 5.989, 19.457], [3.997, 5.991, 20.78], [3.995, 3.994, 22.088], [5.993, 3.994, 23.398], [5.993, 5.992, 24.711], [3.995, 5.991, 26.024], [3.998, 3.996, 27.344], [5.995, 3.997, 28.665], [5.997, 6.009, 29.969], [3.99, 6.02, 31.265]]}, "run_times": ["r²SCAN+rVV10 relaxation of a strained layer in VASP, 2 runs (4 to 32 atoms): 81 to 1,426 s each on 16 vCPUs (AMD EPYC, Intel Xeon).", "r²SCAN and HSE06 levels of a strained layer in VASP, 2 runs (4 to 32 atoms): 28 to 1,907 s each on 16 vCPUs (Intel Xeon).", "r²SCAN levels of a strained layer, without and with spin–orbit coupling, in VASP, 2 runs (4 to 32 atoms): 25 to 904 s each on 16 vCPUs (AMD EPYC).", "r²SCAN relaxation of the superlattice in VASP (96 atoms): 711 s on 60 vCPUs (AMD EPYC)."]}